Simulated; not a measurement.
{"material": "amorphous SiO₂/largely crystalline HfO₂ with an oxide layer of 75% Sc and 25% Nb", "family": "dipole layers between amorphous silica and largely crystalline hafnia", "design": {"dopant": "Sc", "codopant": "Nb", "share": 25}, "added_cations_1e14_per_cm2": {"Nb": 1.81, "Sc": 5.44}, "method": "Learned potentials made this structure. NEP89 quenched the two films, and PET-MAD relaxed them, and then, with every mass set to 25 u, melted the middle of the stack at 5000 K, held it at 3200 K for 4.5 ps, cooled it to 1400 K in 9 ps and then to 100 K, and relaxed it. r²SCAN at 500 eV (PAW, Γ point, dipole correction) then relaxed it for up to 12 steps, towards 0.12 eV/Å. Atoms tagged 0 stayed where the potentials put them, and those tagged 2 moved as one body. The undoped stacks' and crystalline oxides' values were calculated beforehand in the DFT code, with the same PAW files. A threshold shift is the vacuum step of a blank, which is the same stack with a layer of HfO₂, less this stack's.", "check_against_measurements": "This method missed its check: for six elements, differences between mean shifts were 0.32 V off, where 0.25 was allowed and predicting no change gives 0.44. That supports a large change's direction, and not its size. The other quantities are unchecked. No measured shift was compared for Nb. Measured with Sc alone, in other stacks: −0.05 V for a whole film of its oxide, with fixed charge taken out (Adachi et al., ECS Transactions 11(4), 157, 2007).", "limits": "There is no silicon channel, gate metal or fixed charge, and the layer was put at the interface by hand. The potentials have no explicit long-range electrostatics. PET-MAD's energies favour large dipoles more than r²SCAN's do, so it probably exaggerates differences between layers. The slab's free faces can set its gap. The melt's height is fixed by an assumed volume for each oxide, which the added thickness mostly repeats.", "note": "This is one small glass. Its step scatters from glass to glass by 0.6 to 1.2 V, depending on the layer, so only the mean of many is a prediction. A state's shares are as the DFT code divides it among the atoms, and another division would give other shares.", "zero_of_the_shifts": "The blank only adds HfO₂ to HfO₂, which should shift nothing, yet its vacuum step lies 0.26 ± 0.05 V from that of the stack with no layer, for an unknown cause. So the zero of these shifts is unsure by about that much, and those from the blank were mostly more negative than the measured ones. This layer's mean shift is negative from the blank and positive from the stack with no layer, so the calculation doesn't show which way it moves a threshold.", "threshold_shift_of_all_cells_V": {"mean": -0.209, "standard_error": 0.058, "cells": 128, "mean_from_the_stack_with_no_layer": 0.055}, "r2SCAN": {"vacuum_step_hafnia_less_silica_eV": -0.876, "slab_gap_eV": 3.95, "highest_filled_state_shares": {"Si": 0.0, "O": 0.94, "Hf": 0.03, "Nb": 0.0, "Sc": 0.03}, "lowest_empty_state_shares": {"Si": 0.02, "O": 0.32, "Hf": 0.05, "Nb": 0.59, "Sc": 0.03}, "threshold_shift_V": -0.918, "largest_force_left_eV_per_angstrom": 0.099, "dopants": {"Nb": {"effective_coordination_number": 4.19, "oxygen_bond_angstrom": 1.891, "share_of_its_oxygens_on_Si": 0.2, "share_of_its_oxygens_on_Hf": 0.6}, "Sc": {"effective_coordination_number": 4.78, "oxygen_bond_angstrom": 2.051, "share_of_its_oxygens_on_Si": 0.26, "share_of_its_oxygens_on_Hf": 0.61}}, "Si_O_Si_bridges": 44, "oxygens_on_one_Si": 8, "O_O_bonds": 0}, "structure_from_the_learned_potentials": {"cell_angstrom": [10.5, 10.5, 29.0], "elements": "Si O O Si O O Si O O O O O O O O O O O Si Si O Si O O O O Si Si O O Si O O Si Si O Si O Si Si O O O O Si Si O O O O O O O Si Si O O O Si Si Si O O Si O O O Si O O O Si O O O O Hf O O O O Hf O O O O Hf O O O O O O Hf O Hf O O Hf O O O O Hf Hf Hf Hf Hf O Hf Hf Hf Hf O Hf Hf Hf O Hf O O O O Hf O Hf O O O O O O O O O O Hf O O Hf O Hf O O O Nb Sc O O O Sc O O O Sc O O O O Nb O Sc Sc Sc O O", "tags": "0010011010001101100100001001101110110010011110000110110111001001011101011112112111121122221212222122122211212111212211221112211122121222112221121111111111111111111111", "positions_angstrom": [[9.808, 4.388, 6.079], [6.827, 3.411, 7.873], [10.108, 6.087, 12.984], [0.954, 9.727, 6.527], [6.502, 7.398, 5.531], [4.868, 6.822, 9.981], [2.982, 4.507, 9.254], [2.878, 5.903, 8.435], [8.63, 7.872, 9.818], [0.759, 0.532, 5.541], [5.803, 4.938, 6.083], [9.678, 7.114, 7.535], [2.902, 7.337, 11.628], [3.8, 1.847, 11.622], [9.866, 4.404, 7.694], [2.994, 8.359, 9.211], [9.407, 1.373, 12.179], [4.779, 7.23, 7.368], [6.358, 0.833, 6.515], [1.173, 7.61, 15.682], [8.28, 4.0, 5.685], [10.03, 7.358, 5.971], [0.396, 3.266, 5.586], [7.738, 0.859, 7.413], [6.293, 4.584, 10.11], [0.888, 8.255, 5.845], [6.811, 3.658, 6.277], [9.56, 9.084, 10.48], [2.707, 9.942, 11.34], [4.859, 0.7, 7.231], [10.414, 4.139, 9.182], [2.602, 0.382, 16.249], [10.042, 2.558, 16.554], [3.263, 0.778, 7.665], [5.82, 3.394, 9.129], [3.299, 4.862, 10.824], [3.914, 7.117, 8.711], [10.159, 9.804, 7.549], [5.399, 1.873, 11.567], [6.037, 6.415, 6.726], [4.265, 3.652, 8.692], [10.399, 3.731, 12.311], [5.888, 2.015, 10.004], [1.521, 3.845, 9.135], [4.07, 6.235, 11.279], [0.844, 1.93, 6.392], [7.196, 6.24, 7.885], [6.655, 10.052, 5.534], [10.175, 5.834, 5.405], [1.306, 1.684, 11.124], [10.033, 5.356, 10.238], [2.39, 1.992, 6.955], [0.651, 8.623, 10.404], [2.705, 0.971, 10.817], [7.415, 8.677, 5.928], [9.264, 9.14, 12.092], [9.749, 2.86, 9.956], [3.114, 0.964, 9.256], [9.21, 0.554, 8.06], [8.287, 7.394, 8.303], [10.361, 2.327, 11.381], [6.299, 2.237, 5.67], [8.869, 8.301, 5.284], [2.258, 8.537, 10.664], [10.222, 1.77, 7.591], [7.984, 4.975, 12.02], [6.094, 0.724, 12.425], [6.428, 4.719, 11.708], [7.6, 8.695, 7.57], [9.179, 10.495, 9.65], [2.43, 9.941, 7.195], [9.611, 5.148, 11.811], [7.977, 5.528, 18.094], [2.551, 2.69, 19.324], [6.29, 8.071, 19.747], [6.25, 9.08, 23.705], [9.644, 4.014, 17.731], [2.736, 5.481, 20.043], [2.752, 9.083, 23.707], [9.32, 5.18, 15.912], [6.243, 0.353, 19.931], [8.077, 1.681, 19.602], [8.32, 7.838, 14.6], [4.496, 6.678, 21.703], [5.302, 5.779, 12.269], [2.607, 8.071, 16.278], [4.495, 2.68, 23.279], [9.748, 6.642, 23.664], [0.998, 9.402, 21.894], [2.748, 3.828, 23.716], [8.263, 0.328, 18.117], [6.246, 1.387, 23.65], [4.679, 3.003, 17.915], [2.749, 0.017, 22.173], [0.991, 1.432, 21.694], [6.25, 0.018, 22.177], [4.494, 1.427, 21.693], [4.421, 0.461, 17.975], [9.75, 0.022, 22.18], [9.75, 9.085, 23.712], [9.701, 5.549, 20.099], [4.499, 9.4, 21.888], [7.999, 1.431, 21.698], [4.5, 7.934, 23.284], [0.988, 1.297, 19.624], [8.343, 1.328, 16.131], [0.996, 2.68, 23.284], [6.243, 4.268, 18.434], [6.243, 3.828, 23.707], [0.93, 6.62, 19.58], [8.01, 6.964, 19.61], [9.752, 9.38, 17.912], [8.001, 7.934, 23.284], [4.74, 8.342, 17.787], [6.247, 5.268, 22.183], [2.747, 5.269, 22.189], [2.836, 4.291, 18.175], [6.097, 3.216, 12.304], [0.999, 7.936, 23.289], [9.746, 1.389, 23.654], [0.978, 10.34, 18.226], [2.574, 7.913, 19.247], [9.564, 10.132, 15.926], [9.748, 5.272, 22.19], [8.002, 6.68, 21.702], [4.486, 7.052, 19.517], [9.716, 0.284, 20.127], [7.949, 0.14, 14.152], [7.999, 4.154, 21.897], [8.003, 9.403, 21.891], [6.278, 2.88, 19.887], [2.749, 6.641, 23.66], [6.207, 6.12, 16.001], [2.744, 1.386, 23.645], [0.998, 4.155, 21.902], [6.252, 6.638, 23.654], [8.002, 6.677, 16.265], [6.524, 0.305, 16.347], [4.494, 4.151, 21.892], [7.997, 2.682, 23.284], [9.746, 3.831, 23.716], [4.518, 1.634, 19.607], [7.748, 2.937, 17.805], [0.994, 6.683, 21.706], [7.964, 2.702, 14.762], [9.331, 9.213, 14.049], [7.764, 1.87, 13.083], [5.147, 8.671, 14.782], [4.462, 5.591, 18.056], [4.653, 1.603, 14.804], [2.876, 9.5, 17.838], [0.959, 5.106, 18.095], [2.826, 0.296, 20.085], [6.23, 5.55, 20.021], [4.587, 7.367, 16.009], [9.838, 8.01, 19.48], [1.395, 6.091, 15.16], [0.582, 8.548, 14.446], [0.07, 7.734, 16.9], [3.749, 1.744, 16.368], [9.918, 2.713, 19.35], [0.115, 4.862, 14.471], [5.822, 10.42, 14.495], [6.302, 9.693, 18.151], [7.897, 8.173, 17.684], [2.635, 3.311, 16.396]]}, "structure_after_r2SCAN": {"cell_angstrom": [10.5, 10.5, 29.0], "elements": "Si O O Si O O Si O O O O O O O O O O O Si Si O Si O O O O Si Si O O Si O O Si Si O Si O Si Si O O O O Si Si O O O O O O O Si Si O O O Si Si Si O O Si O O O Si O O O Si O O O O Hf O O O O Hf O O O O Hf O O O O O O Hf O Hf O O Hf O O O O Hf Hf Hf Hf Hf O Hf Hf Hf Hf O Hf Hf Hf O Hf O O O O Hf O Hf O O O O O O O O O O Hf O O Hf O Hf O O O Nb Sc O O O Sc O O O Sc O O O O Nb O Sc Sc Sc O O", "tags": "0010011010001101100100001001101110110010011110000110110111001001011101011112112111121122221212222122122211212111212211221112211122121222112221121111111111111111111111", "positions_angstrom": [[9.808, 4.388, 6.079], [6.827, 3.411, 7.873], [10.154, 6.072, 12.948], [0.954, 9.727, 6.527], [6.502, 7.398, 5.531], [4.866, 6.796, 9.976], [2.98, 4.506, 9.252], [2.878, 5.903, 8.435], [8.631, 7.868, 9.809], [0.759, 0.532, 5.541], [5.803, 4.938, 6.083], [9.678, 7.114, 7.535], [2.904, 7.329, 11.614], [3.794, 1.841, 11.601], [9.866, 4.404, 7.694], [3.023, 8.373, 9.211], [9.452, 1.365, 12.169], [4.779, 7.23, 7.368], [6.358, 0.833, 6.515], [1.23, 7.575, 15.541], [8.28, 4.0, 5.685], [10.03, 7.358, 5.971], [0.396, 3.266, 5.586], [7.738, 0.859, 7.413], [6.307, 4.574, 10.111], [0.888, 8.255, 5.845], [6.811, 3.658, 6.277], [9.579, 9.079, 10.435], [2.69, 9.935, 11.339], [4.859, 0.7, 7.231], [10.411, 4.138, 9.178], [2.52, 0.367, 16.069], [10.033, 2.474, 16.33], [3.263, 0.778, 7.665], [5.819, 3.397, 9.124], [3.292, 4.854, 10.823], [3.914, 7.117, 8.711], [10.159, 9.804, 7.549], [5.389, 1.84, 11.519], [6.037, 6.415, 6.726], [4.265, 3.652, 8.692], [10.434, 3.732, 12.265], [5.881, 2.004, 9.962], [1.518, 3.845, 9.125], [4.072, 6.222, 11.28], [0.844, 1.93, 6.392], [7.196, 6.24, 7.885], [6.655, 10.052, 5.534], [10.175, 5.834, 5.405], [1.317, 1.688, 11.076], [10.009, 5.353, 10.219], [2.39, 1.992, 6.955], [0.666, 8.614, 10.337], [2.705, 0.957, 10.806], [7.415, 8.677, 5.928], [9.293, 9.146, 12.024], [9.747, 2.854, 9.942], [3.127, 0.946, 9.251], [9.21, 0.554, 8.06], [8.287, 7.394, 8.303], [10.38, 2.322, 11.36], [6.299, 2.237, 5.67], [8.869, 8.301, 5.284], [2.261, 8.531, 10.652], [10.222, 1.77, 7.591], [7.991, 4.93, 12.03], [6.103, 0.652, 12.292], [6.428, 4.69, 11.712], [7.6, 8.695, 7.57], [9.176, 10.498, 9.635], [2.43, 9.941, 7.195], [9.612, 5.14, 11.798], [7.987, 5.41, 17.863], [2.529, 2.591, 19.006], [6.298, 7.972, 19.535], [6.244, 8.986, 23.452], [9.634, 3.928, 17.517], [2.735, 5.377, 19.783], [2.746, 8.989, 23.454], [9.393, 5.118, 15.705], [6.222, 0.267, 19.692], [8.055, 1.601, 19.373], [8.326, 7.795, 14.45], [4.49, 6.584, 21.45], [5.301, 5.752, 12.266], [2.651, 8.084, 16.108], [4.488, 2.586, 23.026], [9.742, 6.548, 23.411], [0.992, 9.308, 21.641], [2.742, 3.734, 23.463], [8.239, 0.234, 17.916], [6.24, 1.293, 23.397], [4.656, 2.943, 17.661], [2.742, -0.077, 21.92], [0.984, 1.338, 21.441], [6.244, -0.076, 21.924], [4.488, 1.333, 21.44], [4.424, 0.405, 17.714], [9.743, -0.072, 21.927], [9.744, 8.991, 23.458], [9.702, 5.437, 19.843], [4.493, 9.306, 21.635], [7.992, 1.337, 21.444], [4.494, 7.84, 23.03], [0.979, 1.221, 19.383], [8.32, 1.241, 15.964], [0.99, 2.586, 23.031], [6.225, 4.194, 18.164], [6.237, 3.734, 23.454], [0.926, 6.528, 19.33], [8.002, 6.86, 19.374], [9.748, 9.299, 17.781], [7.995, 7.84, 23.031], [4.741, 8.263, 17.6], [6.24, 5.174, 21.93], [2.741, 5.175, 21.936], [2.822, 4.225, 17.892], [6.072, 3.178, 12.267], [0.993, 7.842, 23.036], [9.74, 1.295, 23.401], [0.976, 10.243, 18.026], [2.568, 7.826, 19.043], [9.584, 10.05, 15.788], [9.742, 5.178, 21.937], [7.996, 6.586, 21.449], [4.478, 6.958, 19.286], [9.709, 0.175, 19.868], [7.97, 0.102, 14.03], [7.993, 4.06, 21.644], [7.996, 9.309, 21.638], [6.256, 2.802, 19.629], [2.742, 6.547, 23.407], [6.222, 5.982, 15.816], [2.738, 1.292, 23.392], [0.991, 4.061, 21.649], [6.245, 6.544, 23.401], [8.008, 6.566, 16.048], [6.522, 0.147, 16.153], [4.488, 4.057, 21.638], [7.99, 2.588, 23.031], [9.74, 3.737, 23.463], [4.51, 1.559, 19.355], [7.739, 2.833, 17.583], [0.988, 6.589, 21.453], [7.809, 2.636, 14.664], [9.374, 9.172, 13.969], [7.743, 1.818, 12.984], [5.166, 8.505, 14.586], [4.43, 5.542, 17.774], [4.63, 1.436, 14.586], [2.884, 9.458, 17.674], [0.944, 5.007, 17.852], [2.833, 0.212, 19.824], [6.203, 5.453, 19.755], [4.577, 7.239, 15.844], [9.822, 7.906, 19.3], [1.545, 6.065, 15.028], [0.624, 8.488, 14.307], [0.141, 7.662, 16.77], [3.712, 1.68, 16.125], [9.906, 2.613, 19.122], [0.284, 4.799, 14.37], [5.837, 10.264, 14.32], [6.302, 9.585, 17.94], [7.912, 8.058, 17.467], [2.64, 3.29, 16.089]]}, "run_times": ["melt and quench of 2 cells with the learned potential PET-MAD, 64 runs (166 atoms): 2,977 to 4,756 s each on 4 vCPUs (AMD EPYC, Intel Xeon).", "r²SCAN relaxation, 128 runs (166 atoms): 106 to 1,069 s each on 16 vCPUs (AMD EPYC, Intel Xeon).", "HSE06 single point, 4 runs (166 atoms): 467 to 502 s each on 16 vCPUs (AMD EPYC)."]}